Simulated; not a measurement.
{"formula": "LiFe(SO4)F", "space_group": "P-1", "property": "magnetic ground state among collinear orders", "method": {"name": "r²SCAN+U (U = 2.5 eV on Fe)", "program": "dft", "known_error": "On oxides and halides with a U in our tests, it told rightly whether a magnet has a net moment or is an antiferromagnet in 158 of 184, missed measured ordered moments by 0.3 μB on average, and gave an order to 10 of 11 that really have none. Its competing phases and elements may have used one too. Put on one zero, their energies agreed within 0.13 meV per atom in nine of ten, but about one magnetic run in fifty ended in another state."}, "notes": ["The moments are spins alone, and a site's is that within a sphere whose radius is about 0.4 of its atom's shortest bond.", "A label such as Fe1 counts that element's sites, in the structure's order.", "In our tests on oxides, the gap in r²SCAN with a U missed measured ones by 0.5 eV on average, and was about as often too wide as too narrow."], "caution": "Some of these results are doubtful; see the notes after them.", "structure": {"cell": {"a": 5.164, "b": 5.507, "c": 7.243, "alpha": 105.97, "beta": 106.98, "gamma": 99.2}, "sites": [["Li", "2i", 0.2816, 0.6418, 0.3021], ["Fe", "1a", 0, 0, 0], ["Fe", "1b", 0, 0, 0.5], ["S", "2i", 0.3202, 0.6411, 0.7486], ["O", "2i", 0.0815, 0.6437, 0.8236], ["O", "2i", 0.2898, 0.7794, 0.597], ["O", "2i", 0.3195, 0.3659, 0.6451], ["O", "2i", 0.4124, 0.2381, 0.0802], ["F", "2i", 0.1205, 0.9054, 0.2528]], "relaxed_in": "r²SCAN+U (U = 2.5 eV on Fe)", "starting_structure": "a calculated one from the Materials Project"}, "values": {"magnetic_order": "antiferromagnetic", "kind_of_order_is_decided_in_this_method": true, "net_moment_μB_per_formula_unit": 0.0, "site_moments_μB": {"Fe1": [3.44, -3.44], "Fe2": [3.46, -3.46]}, "list_of_orders": [{"order": "the ground state's order (spins opposed in all of the Fe1–Fe2 pairs at 3.62 Å, none of the Fe1–Fe1 pairs at 5.16 Å and all at 5.51 Å)", "energy_meV_per_magnetic_atom": -11.6}, {"order": "spins opposed in all of the Fe1–Fe2 pairs at 3.62 Å, all of the Fe1–Fe1 pairs at 5.16 Å and all at 5.51 Å", "energy_meV_per_magnetic_atom": -11.5}, {"order": "spins opposed in all of the Fe1–Fe2 pairs at 3.62 Å, none of the Fe1–Fe1 pairs at 5.16 Å and none at 5.51 Å", "energy_meV_per_magnetic_atom": -10.8}, {"order": "parallel spins", "energy_meV_per_magnetic_atom": 0}]}, "measured": ["The measured magnetic order is antiferromagnetic, in a pattern analogous to G type, at 2 K, by neutron diffraction, on a powder (Melot et al., Chemistry of Materials, 2011).", "A real order can be non-collinear, or repeat over a longer distance than any of the few arrangements that are calculated."], "ground_state": {"method": "r²SCAN+U", "program": "dft", "energy_above_hull_meV_per_atom": 9}, "notes_on_the_results": {"notes": ["By their coarse meshes of k-points, the list's energies can be several meV off.", "Spins are opposed in all of the Fe1–Fe2 pairs at 3.62 Å and in none of the Fe1–Fe1 pairs at 5.16 Å. The spins form alternating (0 1 −2) layers, 3.3 Å apart.", "This is the lowest state found from 13 collinear starts. The list's distances and energies, per Fe, are from rougher runs with fewer k-points, on the structure relaxed from parallel spins. With the full k-points, and relaxed only where that promised a gain, this state lies 11.6 meV per Fe below parallel spins. Relaxing this order promised next to no gain, so its structure is the one to which the parallel start relaxed. The list leaves out further states, from −10.6 up.", "The electrons with a U may settle in several states, and this is the lowest that a search found in this cell."]}}